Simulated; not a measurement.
{"formula": "Y2SnI2", "space_group": "P-3m1", "property": "refractive index and optical absorption", "method": {"name": "r²SCAN+rVV10 by independent particles, moved to HSE06's gap, without excitons, local fields, phonons or spin–orbit coupling", "program": "dft", "known_error": "In our tests on 54 crystals with direct gaps over 1.2 eV, it missed the refractive index measured below the gap by 3% on average, while Abbe numbers were about a quarter too high, and absorption near the edge was often only half the measured."}, "notes": ["Local fields would lower the index and the absorption most for light polarised perpendicular to its layers. In our tests on four layered semiconductors, that index less the one within the layers was 0.2 to 0.6 too high, so a large birefringence may be half the real one, and a small one many times too small or of the wrong sign. If p, d or f levels of I form a band edge, spin–orbit coupling mixes them, which can shrink the spread between polarisations."], "caution": "Some of these results are doubtful; see the notes after them.", "values": {"refractive_index_at_long_wavelengths": 3.52, "electronic_permittivity": 12.4, "refractive_index_at_589_nm": 2.26, "refractive_index_at_589_nm_by_polarisation": {"across c": 1.53, "along c": 3.35}, "birefringence_at_long_wavelengths": 0.934, "birefringence_at_589_nm": 1.825, "abbe_number": null, "onset_of_direct_absorption_at_1_per_μm_eV": 0.83, "onset_above_band_gap_eV": 0.59, "onset_of_direct_absorption_at_10_per_μm_eV": 0.91, "direct_absorption_at_589_nm_per_μm": 20, "efficiency_of_an_ideal_solar_cell_0.5_μm_thick_by_direct_absorption_percent": 1.9}, "structure": {"cell": {"a": 4.363, "c": 10.677}, "sites": [["Y", "2d", "1/3", "2/3", 0.158], ["Sn", "1a", 0, 0, 0], ["I", "2d", "1/3", "2/3", 0.6615]], "relaxed_in": "r²SCAN+rVV10", "starting_structure": "a calculated one from the Alexandria database"}, "ground_state": {"method": "r²SCAN+rVV10", "program": "dft", "energy_above_hull_meV_per_atom": 0, "magnetic_order": "none"}, "notes_on_the_results": {"notes": ["Every transition is moved up by 0.21 eV, which makes the least direct gap 0.83 eV, as in HSE06. The band gap in HSE06 is 0.24 eV, and without phonons nothing is absorbed between the two.", "The transition across r²SCAN+rVV10's least direct gap, at M, is allowed: its Kane energy 2|p|²/m is 1.41 eV, as a mean over polarisations (2.1 across c and 0.00 along c).", "Some polarisation reaches 1 per μm at 0.83 eV, and at 1.49 eV all of them do, a spread of 0.66 eV. By axis, it is first reached at 0.83 eV across c and 1.49 eV along c.", "Up to 8 eV, the mean ε₂, smoothed by 0.1 eV, has peaks of 14 at 1.0 eV, 5.8 at 2.9 eV, 7.1 at 4.0 eV and 8.6 at 5.9 eV.", "Light of 589 nm lies above the direct gap, so the index there is the real part of a complex one, which we haven't tested and which can change fast with the wavelength. The mean index rises by 0.5834 from 656 to 486 nm, for an Abbe number of 2.2, which doesn't count, since the crystal absorbs at or near those wavelengths.", "Sunlight (AM1.5G) offers 69.0 mA/cm² above the band gap of 0.24 eV, of which a film 500 nm thick on a mirror, with no reflection at its front, absorbs 52.7 by direct transitions. With only the radiative loss of a perfect absorber with that gap, a film's efficiency would be 1.9%.", "Spin–orbit coupling, which is left out, narrows the band gap by 0.18 eV, but hardly changes the least direct one. A solar cell's efficiency could be far from this one.", "The onsets share the error of HSE06's gap. In our tests on 27 semiconductors to which it gave under 1 eV, HSE06 missed the measured gap by 0.2 eV on average.", "The remaining notes are on the crystal's structure and ground state.", "In r²SCAN+rVV10, a gap as narrow as this crystal's is often half the real one, or less.", "Spin–orbit coupling takes the ground state's density of states at the Fermi level from 0.00 to 0.04 per eV per atom."]}, "run_times": {"this_property": ["HSE06 single point (5 atoms, 72 k-points): 19 s on 16 vCPUs (Intel Xeon).", "HSE06 single point with band energies (5 atoms, 72 k-points, bands at 5 k-points): 16 s on 16 vCPUs (Intel Xeon).", "r²SCAN+rVV10 single point with independent-particle optics (5 atoms, 243 k-points, 76 bands, k·p interpolation between the k-points): 51 s on 4 vCPUs (Intel Xeon).", "r²SCAN+rVV10 single point with independent-particle optics (5 atoms, 243 k-points, 1 k-point for the optics, 20 empty bands): 23 s on 4 vCPUs (Intel Xeon).", "Together these used 14 vCPU-minutes."]}}